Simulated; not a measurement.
{"material": "amorphous SiO₂/largely crystalline HfO₂ with an oxide layer of 50% B and 50% Sr", "family": "dipole layers between amorphous silica and largely crystalline hafnia", "design": {"dopant": "B", "codopant": "Sr", "share": 50}, "added_cations_1e14_per_cm2": {"B": 3.63, "Sr": 3.63}, "method": "Learned potentials made this structure. NEP89 quenched the two films, and PET-MAD relaxed them, and then, with every mass set to 25 u, melted the middle of the stack at 5000 K, held it at 3200 K for 4.5 ps, cooled it to 1400 K in 9 ps and then to 100 K, and relaxed it. r²SCAN at 500 eV (PAW, Γ point, dipole correction) then relaxed it for up to 12 steps, towards 0.12 eV/Å. Atoms tagged 0 stayed where the potentials put them, and those tagged 2 moved as one body. The undoped stacks' and crystalline oxides' values were calculated beforehand in the DFT code, with the same PAW files. A threshold shift is the vacuum step of a blank, which is the same stack with a layer of HfO₂, less this stack's.", "check_against_measurements": "This method missed its check: for six elements, differences between mean shifts were 0.32 V off, where 0.25 was allowed and predicting no change gives 0.44. That supports a large change's direction, and not its size. The other quantities are unchecked. No measured shift was compared for B. Measured with Sr alone, in other stacks: the most negative of five caps of unknown dose (Kirsch et al., Applied Physics Letters, 2008), whose shifts were 0.25 to 0.6 V in size (Sivasubramani et al., VLSI Symposium 2007).", "limits": "There is no silicon channel, gate metal or fixed charge, and the layer was put at the interface by hand. The potentials have no explicit long-range electrostatics. PET-MAD's energies favour large dipoles more than r²SCAN's do, so it probably exaggerates differences between layers. The slab's free faces can set its gap. The melt's height is fixed by an assumed volume for each oxide, which the added thickness mostly repeats.", "note": "This is one small glass. Its step scatters from glass to glass by 0.6 to 1.2 V, depending on the layer, so only the mean of many is a prediction. A state's shares are as the DFT code divides it among the atoms, and another division would give other shares.", "zero_of_the_shifts": "The blank only adds HfO₂ to HfO₂, which should shift nothing, yet its vacuum step lies 0.26 ± 0.05 V from that of the stack with no layer, for an unknown cause. So the zero of these shifts is unsure by about that much, and those from the blank were mostly more negative than the measured ones.", "threshold_shift_of_all_cells_V": {"mean": -0.779, "standard_error": 0.09, "cells": 127, "mean_from_the_stack_with_no_layer": -0.516}, "r2SCAN": {"vacuum_step_hafnia_less_silica_eV": -0.618, "slab_gap_eV": 4.451, "highest_filled_state_shares": {"O": 0.95, "Si": 0.0, "Hf": 0.04, "Sr": 0.0, "B": 0.0}, "lowest_empty_state_shares": {"O": 0.4, "Si": 0.0, "Hf": 0.59, "Sr": 0.01, "B": 0.0}, "threshold_shift_V": -1.0, "largest_force_left_eV_per_angstrom": 0.045, "dopants": {"B": {"effective_coordination_number": 2.92, "oxygen_bond_angstrom": 1.37, "share_of_its_oxygens_on_Si": 0.25, "share_of_its_oxygens_on_Hf": 0.67}, "Sr": {"effective_coordination_number": 5.43, "oxygen_bond_angstrom": 2.519, "share_of_its_oxygens_on_Si": 0.16, "share_of_its_oxygens_on_Hf": 0.89}}, "Si_O_Si_bridges": 45, "oxygens_on_one_Si": 6, "O_O_bonds": 0}, "structure_from_the_learned_potentials": {"cell_angstrom": [10.5, 10.5, 29.0], "elements": "O O O O Si O Si O O O O O Si O O Si Si Si O Si Si O O O Si O Si O O Si O O O Si O O O O O Si Si O O Si O O O O O Si Si O O O O O O Si Si O Si O O O Si Si O O Si O O Si O O Hf Hf O O O O O O O O O Hf Hf O Hf O Hf Hf Hf Hf O O Hf O Hf O O O O O O O O Hf Hf O Hf Hf Hf O O O Hf O O O O O O Hf O Hf O O O O O O Hf Hf O O O Hf O O O O Hf Hf O O O O Sr Sr Sr Sr B B O O O B O O O B", "tags": "101100001101111010111001000011101101111100010001011101000000111001010010112112121122211212111222212212111212222211222221211211111212212111122212111111111111111111", "positions_angstrom": [[4.479, 8.156, 10.271], [8.443, 6.073, 7.877], [6.036, 4.057, 11.926], [5.487, 10.23, 11.941], [9.724, 2.888, 8.358], [2.887, 0.908, 8.063], [4.263, 3.494, 7.03], [10.034, 6.24, 5.867], [0.535, 9.357, 10.267], [0.62, 2.576, 12.075], [4.219, 4.968, 6.364], [8.672, 6.26, 10.508], [3.405, 1.847, 9.267], [4.233, 5.538, 10.747], [2.172, 6.633, 13.41], [7.697, 0.242, 5.888], [1.993, 3.284, 11.562], [8.454, 5.959, 6.244], [6.776, 1.857, 10.77], [1.528, 6.338, 11.955], [4.558, 4.712, 12.144], [3.634, 6.554, 8.225], [2.22, 6.694, 6.061], [9.515, 0.586, 11.819], [1.938, 1.7, 6.976], [7.77, 4.581, 5.653], [6.352, 8.117, 6.148], [4.83, 7.526, 6.003], [7.461, 4.194, 9.645], [5.916, 0.543, 10.597], [8.613, 3.203, 11.838], [3.028, 2.708, 6.274], [8.901, 8.76, 8.96], [8.66, 5.26, 9.255], [8.655, 2.882, 7.171], [9.534, 1.986, 9.713], [4.588, 5.599, 13.472], [3.466, 3.419, 12.331], [2.282, 2.305, 10.311], [9.739, 2.12, 11.341], [7.491, 9.409, 8.531], [9.236, 10.458, 5.444], [0.541, 7.594, 7.962], [10.153, 9.619, 11.628], [6.641, 9.567, 5.415], [3.904, 3.24, 8.623], [10.012, 4.357, 8.993], [6.72, 9.916, 9.816], [6.643, 8.289, 7.73], [3.616, 6.805, 9.886], [7.196, 3.386, 11.045], [3.82, 8.639, 12.848], [7.672, 0.173, 7.522], [0.629, 9.254, 12.859], [0.144, 10.117, 7.729], [0.609, 8.67, 5.56], [5.844, 3.1, 6.859], [0.024, 8.908, 8.81], [0.727, 7.261, 6.361], [7.322, 1.73, 5.336], [8.955, 7.004, 11.903], [1.558, 4.812, 11.406], [2.156, 7.078, 10.619], [1.306, 0.767, 5.804], [0.179, 10.134, 6.099], [4.981, 8.65, 11.747], [0.671, 2.4, 7.777], [10.457, 6.604, 12.323], [3.73, 6.478, 6.628], [7.495, 7.1, 5.602], [4.525, 0.962, 9.954], [7.357, 3.101, 6.242], [5.426, 5.267, 19.74], [4.875, 1.879, 19.934], [7.418, 7.084, 23.236], [9.207, 5.437, 18.151], [0.1, 6.862, 17.787], [8.565, 1.835, 23.664], [10.468, 3.473, 17.933], [8.892, 3.586, 21.851], [10.263, 0.532, 17.781], [10.347, 8.852, 20.048], [3.315, 5.331, 23.662], [0.918, 3.582, 21.658], [0.879, 8.834, 23.617], [0.956, 10.46, 19.381], [8.907, 1.921, 18.488], [8.567, 8.833, 23.664], [6.244, 3.38, 19.522], [6.166, 3.587, 21.651], [3.509, 8.799, 17.357], [3.557, 1.656, 17.99], [1.009, 7.107, 19.549], [7.418, 3.584, 23.238], [3.321, 8.838, 23.66], [6.125, 8.836, 23.605], [4.757, 8.837, 22.131], [7.446, 1.619, 19.818], [10.009, 8.835, 22.142], [3.32, 1.835, 23.66], [10.484, 2.552, 15.745], [3.637, 3.584, 21.843], [6.221, 7.66, 12.104], [9.766, 4.838, 16.172], [2.207, 1.599, 19.586], [3.641, 7.085, 21.851], [7.633, 6.514, 18.258], [4.757, 1.836, 22.131], [7.421, 0.083, 23.237], [0.876, 1.836, 23.619], [10.008, 1.836, 22.143], [2.17, 3.583, 23.241], [1.089, 0.892, 16.063], [4.826, 10.426, 17.931], [8.89, 7.088, 21.846], [6.12, 5.335, 23.608], [2.17, 7.084, 23.242], [6.167, 7.083, 21.649], [0.92, 7.087, 21.657], [2.274, 8.545, 19.042], [3.64, 0.087, 21.844], [10.12, 5.309, 19.974], [4.171, 9.202, 15.487], [2.175, 0.084, 23.242], [2.195, 5.466, 19.568], [6.248, 7.349, 19.4], [5.008, 8.878, 20.131], [7.96, 3.773, 18.528], [2.866, 1.794, 16.076], [0.873, 5.339, 23.609], [2.776, 3.482, 18.13], [8.563, 5.337, 23.66], [4.754, 5.334, 22.133], [1.368, 3.587, 19.538], [6.124, 1.837, 23.604], [2.2, 10.481, 17.593], [7.23, 9.11, 18.83], [6.098, 0.023, 19.557], [2.878, 7.09, 16.144], [8.893, 0.084, 21.851], [0.919, 0.084, 21.662], [6.168, 0.084, 21.651], [3.94, 7.357, 14.376], [10.004, 5.338, 22.137], [10.228, 1.813, 20.04], [8.902, 8.604, 11.688], [5.527, 2.73, 17.547], [1.582, 0.595, 14.05], [4.036, 0.802, 14.08], [0.455, 6.936, 15.302], [3.918, 5.377, 17.673], [6.619, 9.434, 16.296], [0.901, 9.924, 14.021], [6.274, 1.832, 16.68], [7.453, 1.264, 17.173], [6.13, 7.568, 14.494], [5.01, 7.548, 17.843], [10.288, 3.632, 16.495], [0.483, 9.468, 15.249], [8.018, 6.696, 13.212], [5.807, 1.369, 15.528], [6.754, 7.287, 13.327]]}, "structure_after_r2SCAN": {"cell_angstrom": [10.5, 10.5, 29.0], "elements": "O O O O Si O Si O O O O O Si O O Si Si Si O Si Si O O O Si O Si O O Si O O O Si O O O O O Si Si O O Si O O O O O Si Si O O O O O O Si Si O Si O O O Si Si O O Si O O Si O O Hf Hf O O O O O O O O O Hf Hf O Hf O Hf Hf Hf Hf O O Hf O Hf O O O O O O O O Hf Hf O Hf Hf Hf O O O Hf O O O O O O Hf O Hf O O O O O O Hf Hf O O O Hf O O O O Hf Hf O O O O Sr Sr Sr Sr B B O O O B O O O B", "tags": "101100001101111010111001000011101101111100010001011101000000111001010010112112121122211212111222212212111212222211222221211211111212212111122212111111111111111111", "positions_angstrom": [[4.512, 8.099, 10.252], [8.443, 6.073, 7.877], [6.043, 3.94, 11.846], [5.49, 10.146, 11.916], [9.724, 2.888, 8.358], [2.887, 0.908, 8.063], [4.263, 3.494, 7.03], [10.034, 6.24, 5.867], [0.566, 9.34, 10.244], [0.641, 2.528, 12.092], [4.219, 4.968, 6.364], [8.667, 6.246, 10.477], [3.41, 1.839, 9.265], [4.254, 5.488, 10.722], [2.239, 6.447, 13.341], [7.697, 0.242, 5.888], [1.993, 3.221, 11.522], [8.454, 5.959, 6.244], [6.845, 1.763, 10.738], [1.558, 6.243, 11.892], [4.58, 4.599, 12.079], [3.634, 6.554, 8.225], [2.22, 6.694, 6.061], [9.572, 0.528, 11.818], [1.938, 1.7, 6.976], [7.77, 4.581, 5.653], [6.352, 8.117, 6.148], [4.83, 7.526, 6.003], [7.484, 4.14, 9.618], [5.912, 0.497, 10.598], [8.634, 3.145, 11.829], [3.028, 2.708, 6.274], [8.901, 8.77, 8.964], [8.654, 5.24, 9.243], [8.655, 2.882, 7.171], [9.56, 1.97, 9.71], [4.669, 5.408, 13.443], [3.469, 3.347, 12.251], [2.239, 2.242, 10.266], [9.768, 2.067, 11.344], [7.491, 9.409, 8.531], [9.236, 10.458, 5.444], [0.541, 7.594, 7.962], [10.199, 9.56, 11.617], [6.641, 9.567, 5.415], [3.904, 3.24, 8.623], [10.012, 4.357, 8.993], [6.68, 9.866, 9.798], [6.643, 8.289, 7.73], [3.637, 6.762, 9.876], [7.235, 3.302, 11.006], [3.898, 8.481, 12.855], [7.672, 0.173, 7.522], [0.716, 9.091, 12.754], [0.144, 10.117, 7.729], [0.609, 8.67, 5.56], [5.844, 3.1, 6.859], [0.024, 8.908, 8.81], [0.727, 7.261, 6.361], [7.322, 1.73, 5.336], [9.006, 6.946, 11.877], [1.565, 4.737, 11.291], [2.178, 7.034, 10.589], [1.306, 0.767, 5.804], [0.179, 10.134, 6.099], [5.026, 8.551, 11.731], [0.671, 2.4, 7.777], [10.498, 6.506, 12.266], [3.73, 6.478, 6.628], [7.495, 7.1, 5.602], [4.533, 0.982, 9.977], [7.357, 3.101, 6.242], [5.658, 4.722, 19.635], [5.114, 1.325, 19.86], [7.638, 6.524, 23.155], [9.433, 4.901, 18.078], [0.284, 6.365, 17.723], [8.786, 1.275, 23.583], [10.735, 2.949, 17.862], [9.112, 3.026, 21.77], [10.491, -0.012, 17.714], [10.554, 8.316, 19.972], [3.535, 4.771, 23.581], [1.138, 3.022, 21.578], [1.099, 8.274, 23.536], [1.165, 9.933, 19.346], [9.144, 1.389, 18.422], [8.787, 8.273, 23.584], [6.483, 2.84, 19.442], [6.386, 3.027, 21.571], [3.734, 8.298, 17.39], [3.792, 1.126, 18.022], [1.217, 6.585, 19.478], [7.638, 3.025, 23.157], [3.541, 8.278, 23.58], [6.345, 8.276, 23.525], [4.977, 8.277, 22.05], [7.691, 1.098, 19.771], [10.229, 8.275, 22.061], [3.54, 1.275, 23.579], [10.637, 2.005, 15.691], [3.857, 3.025, 21.762], [6.288, 7.578, 12.057], [10.013, 4.32, 16.105], [2.417, 1.089, 19.567], [3.862, 6.525, 21.77], [7.858, 5.963, 18.185], [4.977, 1.277, 22.05], [7.641, -0.477, 23.157], [1.096, 1.276, 23.538], [10.229, 1.276, 22.062], [2.391, 3.023, 23.16], [1.328, 0.409, 16.067], [5.075, 9.902, 17.888], [9.11, 6.528, 21.765], [6.34, 4.776, 23.527], [2.391, 6.525, 23.161], [6.388, 6.523, 21.569], [1.14, 6.528, 21.576], [2.486, 8.034, 19.028], [3.86, -0.473, 21.763], [10.35, 4.763, 19.889], [4.259, 8.847, 15.51], [2.395, -0.476, 23.162], [2.426, 4.974, 19.461], [6.463, 6.792, 19.324], [5.239, 8.331, 20.036], [8.194, 3.227, 18.424], [3.074, 1.35, 16.106], [1.093, 4.779, 23.529], [3.087, 2.975, 18.157], [8.783, 4.777, 23.58], [4.974, 4.774, 22.052], [1.616, 3.096, 19.48], [6.345, 1.278, 23.524], [2.439, 9.983, 17.592], [7.472, 8.548, 18.763], [6.371, -0.522, 19.492], [3.037, 6.66, 16.12], [9.113, -0.475, 21.771], [1.139, -0.476, 21.581], [6.388, -0.476, 21.57], [4.003, 7.122, 14.35], [10.225, 4.778, 22.056], [10.436, 1.241, 19.966], [8.944, 8.549, 11.695], [5.771, 2.19, 17.497], [1.799, 0.254, 14.034], [4.227, 0.447, 14.116], [0.633, 6.504, 15.317], [4.171, 4.841, 17.497], [6.817, 8.943, 16.27], [1.105, 9.598, 13.952], [6.512, 1.296, 16.646], [7.655, 0.679, 17.172], [6.176, 7.324, 14.434], [5.256, 7.014, 17.738], [10.507, 3.103, 16.432], [0.759, 9.021, 15.154], [8.074, 6.569, 13.16], [6.087, 0.874, 15.463], [6.807, 7.132, 13.264]]}, "run_times": ["melt and quench of 2 cells with the learned potential PET-MAD, 64 runs (162 atoms): 2,868 to 6,389 s each on 4 vCPUs (AMD EPYC).", "r²SCAN relaxation, 128 runs (162 atoms): 114 to 1,656 s each on 16 vCPUs (AMD EPYC, Intel Xeon).", "HSE06 single point, 4 runs (162 atoms): 556 to 766 s each on 16 vCPUs (AMD EPYC, Intel Xeon)."]}